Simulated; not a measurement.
{"formula": "Sc2RhGa3", "space_group": "P6_3/mmc", "property": "plasma frequency and Fermi velocity", "method": {"name": "r²SCAN", "program": "The DFT code and BoltzTraP2 26.3.1", "known_error": "In our tests on 28 metals, its plasma frequencies missed the measured ones by 13% in the median and were mostly too high, most of all in the magnets Fe and FeSn, at 1.7 and 2.6 times the measured."}, "notes": ["BoltzTraP2 interpolated the bands from 216 irreducible k-points. The sums over the Fermi surface are at 300 K, without spin–orbit coupling. The plasma frequency is Drude's, unscreened. All electrons are taken to have one mean free path λ, which isn't calculated. Correlations that make electrons heavier are left out.", "These are the figures of the magnetic order that is given, and can change much with that order."], "caution": "The crystal's structure or ground state is in some doubt; see the notes after the results.", "values": {"plasma_frequency_eV": 1.97, "rms_fermi_velocity_1e5_m_per_s": 3.11, "resistivity_times_mean_free_path_1e-16_ohm_m2": 43.0, "lowest_plasma_frequency_eV": 1.56, "highest_plasma_frequency_eV": 2.61, "resistivity_times_mean_free_path_along_best_axis_1e-16_ohm_m2": 26.0, "resistivity_times_mean_free_path_along_worst_axis_1e-16_ohm_m2": 63.9, "spin_polarisation_of_current_percent": 1}, "structure": {"cell": {"a": 5.26, "c": 8.326}, "sites": [["Sc", "4f", "1/3", "2/3", 0.0555], ["Rh", "2a", 0, 0, 0], ["Ga", "6h", 0.8312, 0.6624, 0.25]], "relaxed_in": "r²SCAN", "starting_structure": "a calculated one from the Open Quantum Materials Database"}, "ground_state": {"method": "r²SCAN", "program": "dft", "energy_above_hull_meV_per_atom": 36, "magnetic_order": "ferrimagnetic", "kind_of_order_is_decided_in_this_method": false}, "notes_on_the_results": {"notes": ["The plasma frequency is 1.56 eV in the ab plane and 2.61 along c, with a root mean square of 1.97.", "The resistivity times λ is 63.9 × 10⁻¹⁶ Ω m² in the ab plane and 26.0 along c, with a harmonic mean of 43.0.", "The mean plasma frequency is 1.40 eV for the majority spin and 1.39 eV for the minority spin, which add in squares. In these sums the two spins have 0.17 and 0.09 states per eV and atom, with root-mean-square velocities of 2.70 and 3.79 × 10⁵ m/s. With one relaxation time, the current's spin polarisation is 1%, in favour of the majority spin.", "The remaining notes are on the crystal's structure and ground state.", "The magnetic order is undecided, since the lowest states are too close to rank with confidence. DFT often gives a metal weak moments that the real one lacks, so this one's may not be real."]}, "run_times": {"this_property": ["r²SCAN single point with band energies, 5 runs (12 atoms, 600 k-points, spin-polarised): from 21 s (bands at 48 k-points) to 47 s (bands at 320 k-points) on 16 vCPUs (AMD EPYC), summing to 2.8 min.", "BoltzTraP2, band interpolation and Boltzmann transport, 3 runs (12 atoms): from 5 s (14 bands, 48 irreducible k-points) to 6 s (14 bands, 216 irreducible k-points) on 4 vCPUs (AMD EPYC), summing to 16 s.", "Together these used 46 vCPU-minutes."]}}